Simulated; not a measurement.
{"formula": "VCrGe", "space_group": "Pnma", "property": "relaxed structure and formation energy", "method": {"name": "r²SCAN", "program": "dft", "known_error": "On magnetic metals in our tests, it missed measured formation enthalpies by 0.08 eV per atom and volumes by 2% on average. Its competing phases and elements may have used any of our builds. Put on one zero, their energies agreed within 0.13 meV per atom in nine of ten, but about one magnetic run in fifty ended in another state."}, "notes": ["The hull is built from a list of measured and predicted phases of these elements, in the same method. Most of those were relaxed by a learned potential and then loosely by DFT, which in a few left the potential's cell as it was.", "In our tests the cohesive energies of 22 transition metals missed by 0.4 eV per atom on average, and a compound carries its elements' errors in proportion.", "The states at the Fermi level are averaged over about 0.1 eV.", "The formation energy is relative to bcc V, antiferromagnetic bcc Cr and diamond Ge.", "Our list of phases has no other structure of this formula, so none was compared.", "r²SCAN puts the magnetic metals Cr, Fe and Co too low in energy beside many of their compounds, so one that has been made can seem unstable, most of all where that element is among its competing phases. In our tests, the formation energies of CoSb, Co₂P, Zr₂Co, HfCo₂, FeGe, FeSi and Cr₃Si lay about 0.1 to 0.2 eV per atom above measured ones, but those of Pt's alloys with Cr or Fe (CrPt₃, FePt, FePt₃ and Fe₃Pt) lay about as far below.", "r²SCAN can give a metal moments that are too large, or that the real one lacks, and can choose the wrong order.", "r²SCAN's large moments on V or Cr made several metals' volumes over 5% too large in our tests."], "caution": "Some of these results are doubtful; see the notes after them.", "structure": {"cell": {"a": 5.351, "b": 4.047, "c": 7.862}, "sites": [["V", "4c", 0.0696, 0.25, 0.2327], ["Cr", "4c", 0.1897, 0.25, 0.5677], ["Ge", "4c", 0.1966, 0.25, 0.8925]], "relaxed_in": "r²SCAN", "before_relaxation": {"source": "a guess, made by putting other elements into a known structure and scaling its cell", "space_group": "Pnma", "cell": {"a": 6.094, "b": 3.775, "c": 7.143}, "sites": [["V", "4c", 0.0264, 0.25, 0.1808], ["Cr", "4c", 0.1456, 0.25, 0.5578], ["Ge", "4c", 0.258, 0.25, 0.8758]]}}, "values": {"formation_energy_eV_per_atom": -0.171, "energy_above_hull_meV_per_atom": 60, "cohesive_energy_eV_per_atom": 4.18, "band_gap_eV": 0.0, "states_at_fermi_level_per_eV_per_atom": 0.38, "unenhanced_sommerfeld_coefficient_mJ_per_K2_per_mol_of_atoms": 0.9, "density_g_per_cm3": 6.85, "volume_Å3_per_atom": 14.19, "magnetic_order": "ferrimagnetic", "kind_of_order_is_decided_in_this_method": true, "net_moment_μB_per_formula_unit": 1.03, "dimensions_of_bonding": 3, "is_polar": false, "nearest_neighbours_Å": {"Cr–Ge": 2.52, "V–Ge": 2.66}, "neighbours": {"V": "5 Ge (2 at 2.66, 2 at 2.69 and 1 at 2.76 Å), 2 V at 2.69 Å and 6 Cr at 2.71 to 3.12 Å", "Cr": "5 Ge at 2.52 to 2.73 Å, 6 V at 2.71 to 3.12 Å and 2 Cr at 3.06 Å", "Ge": "5 Cr at 2.52 to 2.73 Å and 5 V (2 at 2.66, 2 at 2.69 and 1 at 2.76 Å)"}, "shortest_distances_of_other_pairs_Å": {"Ge–Ge": 3.37}, "lowest_mixture_of_other_formulas": [{"formula": "VCr2Ge", "space_group": "Fm-3m", "share_of_atoms": 0.667, "formation_energy_eV_per_atom": -0.179, "structure_is_by_analogy": true}, {"formula": "V5Ge3", "space_group": "I4/mcm", "share_of_atoms": 0.267, "formation_energy_eV_per_atom": -0.422, "structure_is_from": "the Materials Project"}, {"formula": "Ge", "share_of_atoms": 0.067}], "energy_above_that_mixture_meV_per_atom": 60}, "notes_on_the_results": {"notes": ["DFT reaches this structure both by itself and after a learned potential has taken the relaxation's first steps. No distortion of lower symmetry was looked for, except any that an order of spins or orbitals brings, so the crystal may be unstable against one.", "The crystal's relaxation moved far from the starting structure."]}, "run_times": {"relaxation_and_ground_state": ["The learned potential PET-OMat, first guess at the structure, which DFT may not use (12 atoms): 9 s on 4 vCPUs (AMD EPYC).", "r²SCAN single point, 2 runs (12 atoms): 15 s (280 k-points, light settings) and 18 s (60 k-points, spin-polarised) on 4 vCPUs (AMD EPYC).", "r²SCAN single point, 62 runs (spin-polarised): from 10 s to 59 s (both of those: 12 atoms, 280 k-points, light settings) on 16 vCPUs, summing to 26 min.", "r²SCAN relaxation, 8 runs (spin-polarised): from 11 s (12 atoms, 96 k-points, 2 steps) to 4.8 min (12 atoms, 240 k-points, 22 steps) on 16 vCPUs (AMD EPYC), summing to 11 min.", "r²SCAN single point (12 atoms, 60 k-points, spin-polarised): 51 s on 4 vCPUs (AMD EPYC).", "r²SCAN single point (12 atoms, 280 k-points, spin-polarised, light settings): 49 s on 16 vCPUs (AMD EPYC).", "r²SCAN single point with band energies (12 atoms, 504 k-points, bands at 240 k-points, spin-polarised): 31 s on 16 vCPUs (AMD EPYC).", "Together these used 10 vCPU-hours."]}}